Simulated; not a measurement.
{"formula": "V3CrMn4", "space_group": "P4/mmm", "property": "magnetic ground state among collinear orders", "method": {"name": "r²SCAN", "program": "dft", "known_error": "On metals of V to Ni other than oxides and halides in our tests, it told rightly whether a magnet has a net moment or is an antiferromagnet in 82 of 96, made strong magnets' net moments 14% too large on average, and gave moments to 13 of 22 that have no magnetic order. Its competing phases and elements may have used any of our builds. Put on one zero, their energies agreed within 0.13 meV per atom in nine of ten, but about one magnetic run in fifty ended in another state."}, "notes": ["The moments are spins alone, and a site's is that within a sphere whose radius is about 0.4 of its atom's shortest bond.", "A label such as V1 counts that element's sites, in the structure's order.", "The polarisation is averaged over about 0.1 eV.", "Moments that are too large can reverse the polarisation's sign, as they do in iron.", "In our tests r²SCAN made most magnetic metals' net moments too large, a few by over half. A weak moment can be several times too large, and even a large one may not be real.", "r²SCAN's large moments on V or Mn made several metals' volumes over 5% too large in our tests."], "caution": "Some of these results are doubtful; see the notes after them.", "values": {"magnetic_order": "ferrimagnetic", "kind_of_order_is_decided_in_this_method": true, "net_moment_μB_per_formula_unit": 1.22, "magnetisation_T": 0.13, "site_moments_μB": {"V1": -2.09, "V2": -2.08, "Cr": -2.97, "Mn1": 2.84, "Mn2": 3.18}, "spin_polarisation_at_fermi_level_percent": 33, "list_of_orders": [{"order": "the ground state's order (spins opposed in all of the Mn2–V2 pairs at 2.58 Å, all of the Mn1–V1 pairs at 2.60 Å, all of the Cr–Mn2 pairs at 2.63 Å and none of the Mn2–Mn2 pairs at 3.10 Å)", "energy_meV_per_magnetic_atom": 0}, {"order": "spins opposed in half of the Mn2–V2 pairs at 2.58 Å, all of the Mn1–V1 pairs at 2.60 Å, half of the Cr–Mn2 pairs at 2.63 Å and all of the Mn2–Mn2 pairs at 3.10 Å (0.3 to 2.0 μB on V)", "energy_meV_per_magnetic_atom": 202}, {"order": "spins opposed in none of the Mn2–V2 pairs at 2.58 Å, all of the Mn1–V1 pairs at 2.60 Å, all of the Cr–Mn2 pairs at 2.63 Å and none of the Mn2–Mn2 pairs at 3.10 Å (0.2 to 2.0 μB on V)", "energy_meV_per_magnetic_atom": 207}]}, "structure": {"cell": {"a": 3.001, "c": 12.053}, "sites": [["V", "1a", 0, 0, 0], ["V", "2g", 0, 0, 0.2496], ["Cr", "1b", 0, 0, 0.5], ["Mn", "2h", 0.5, 0.5, 0.1239], ["Mn", "2h", 0.5, 0.5, 0.3713]], "relaxed_in": "r²SCAN", "starting_structure": "a calculated one from the Alexandria database"}, "ground_state": {"method": "r²SCAN", "program": "dft", "energy_above_hull_meV_per_atom": 0}, "notes_on_the_results": {"notes": ["By their coarse meshes of k-points, the list's energies can be several meV off.", "Spins are opposed in all of the Mn2–V2 pairs at 2.58 Å and in all of the Mn1–V1 pairs at 2.60 Å.", "This is the lowest state found from 68 collinear starts. The list's distances and energies, per V or Cr or Mn atom, are from rougher runs with fewer k-points, on the structure relaxed from parallel spins. Some spins of a parallel start turned over by themselves, so there is no relaxed parallel state to compare with. The list leaves out further states, from +217 up."]}}